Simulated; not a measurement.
{"material": "amorphous SiO₂/largely crystalline HfO₂ with an oxide layer of 50% Po and 50% Y, at 3.6×10¹⁴ cations/cm²", "family": "thinner and thicker dipole layers between amorphous silica and largely crystalline hafnia", "design": {"dopant": "Y", "codopant": "Po", "share": 50, "cations": 4}, "added_cations_1e14_per_cm2": {"Po": 1.81, "Y": 1.81}, "method": "Learned potentials made this structure. NEP89 quenched the two films, and PET-MAD relaxed them, and then, with every mass set to 25 u, melted the middle of the stack at 5000 K, held it at 3200 K for 4.5 ps, cooled it to 1400 K in 9 ps and then to 100 K, and relaxed it. r²SCAN at 500 eV (PAW, Γ point, dipole correction) then relaxed it for up to 12 steps, towards 0.12 eV/Å. Atoms tagged 0 stayed where the potentials put them, and those tagged 2 moved as one body. The undoped stacks' and crystalline oxides' values were calculated beforehand in the DFT code, with the same PAW files. A threshold shift is the vacuum step of a blank, which is the same stack with a layer of HfO₂, less this stack's. The blank's layer has as many cations as this one. What HSE06 adds to the blank is taken from a blank with eight. No cell was tested for whether bonds still join the silica to the hafnia.", "check_against_measurements": "At this dose the method failed its check. With La, Al and Y, mean shifts from the blank were 0.165 V off, where predicting no shift gives 0.166, though the three came out in the measured order. From the stack with no layer, which wasn't the check's zero, they were 0.05 V off. The measured values were interpolated or scaled from other doses, and the other elements and quantities are unchecked at this one. No measured shift was compared for Po. Measured with Y alone, in other stacks: −0.14 V for 0.1 nm of its oxide, and −0.22 V for 0.7 nm (Zheng et al., IEEE Transactions on Electron Devices, 2022).", "limits": "There is no silicon channel, gate metal or fixed charge, and the layer was put at the interface by hand. The potentials have no explicit long-range electrostatics. PET-MAD's energies favour large dipoles more than r²SCAN's do, so it probably exaggerates differences between layers. The slab's free faces can set its gap. The melt's height is fixed by an assumed volume for each oxide, which the added thickness mostly repeats.", "note": "This is one small glass. Its step scatters from glass to glass by 0.6 to 1.2 V, depending on the layer, so only the mean of many is a prediction. A state's shares are as the DFT code divides it among the atoms, and another division would give other shares.", "zero_of_the_shifts": "The blank only adds HfO₂ to HfO₂, which should shift nothing, yet its vacuum step lies 0.21 ± 0.05 V from that of the stack with no layer, for an unknown cause. So the zero of these shifts is unsure by about that much, and those from the blank were mostly more negative than the measured ones.", "threshold_shift_of_all_cells_V": {"mean": -0.517, "standard_error": 0.073, "cells": 127, "mean_from_the_stack_with_no_layer": -0.297}, "r2SCAN": {"vacuum_step_hafnia_less_silica_eV": -1.355, "slab_gap_eV": 3.446, "highest_filled_state_shares": {"O": 0.94, "Si": 0.01, "Hf": 0.04, "Po": 0.0, "Y": 0.01}, "lowest_empty_state_shares": {"O": 0.48, "Si": 0.03, "Hf": 0.04, "Po": 0.44, "Y": 0.01}, "threshold_shift_V": 0.396, "largest_force_left_eV_per_angstrom": 0.112, "dopants": {"Po": {"effective_coordination_number": 3.7, "oxygen_bond_angstrom": 2.104, "share_of_its_oxygens_on_Si": 0.5, "share_of_its_oxygens_on_Hf": 0.62}, "Y": {"effective_coordination_number": 4.98, "oxygen_bond_angstrom": 2.228, "share_of_its_oxygens_on_Si": 0.44, "share_of_its_oxygens_on_Hf": 0.78}}, "Si_O_Si_bridges": 43, "oxygens_on_one_Si": 10, "O_O_bonds": 0}, "structure_from_the_learned_potentials": {"cell_angstrom": [10.5, 10.5, 28.0], "elements": "O O O Si O O Si Si O O O O O O Si O O Si Si O O O Si O O Si Si Si Si O O O Si Si O O O O O O O O O Si O Si O O O O O O Si Si Si O Si O Si O Si O O Si O Si Si O O O O O O O Hf O O O Hf O O O Hf O O O O Hf Hf Hf O Hf Hf Hf O Hf Hf O Hf O Hf Hf O O O Hf Hf O O O O O Hf O O O Hf O O O Hf Hf O Hf O Hf Hf O O O O O O O O O Hf O O O O O O O O Po Y O Y O O O O Po O", "tags": "00101011101100111000011000001111010101111000110011001100011111110000110021212221121112122211212111211121221221111212221222212111111222112222121211111111111", "positions_angstrom": [[1.993, 1.491, 8.864], [4.124, 2.274, 7.467], [0.683, 8.477, 9.894], [9.264, 4.665, 5.942], [8.599, 8.713, 9.888], [5.684, 2.677, 5.435], [4.732, 9.98, 9.553], [6.485, 4.721, 13.297], [8.586, 0.642, 10.476], [8.797, 4.752, 7.497], [5.312, 6.339, 16.678], [0.832, 6.154, 10.204], [2.145, 7.383, 7.927], [10.11, 0.345, 8.619], [4.031, 5.744, 12.305], [0.772, 2.974, 16.973], [3.386, 3.24, 9.896], [0.971, 0.713, 7.856], [4.201, 2.12, 5.861], [4.209, 0.537, 5.499], [8.827, 8.846, 5.952], [2.19, 1.344, 11.496], [8.769, 10.172, 9.195], [0.707, 1.694, 6.573], [6.186, 9.282, 5.932], [2.077, 8.446, 6.694], [9.853, 7.606, 6.262], [4.667, 9.713, 6.32], [3.542, 1.98, 10.959], [3.591, 9.809, 12.909], [6.669, 6.946, 10.19], [6.604, 4.647, 9.094], [0.854, 7.152, 8.891], [1.928, 4.252, 13.896], [7.365, 2.613, 7.566], [8.594, 3.199, 9.817], [4.688, 10.034, 7.908], [2.455, 8.381, 17.961], [6.544, 3.152, 13.756], [4.261, 7.337, 12.298], [3.633, 9.0, 10.284], [10.065, 7.369, 7.888], [2.804, 2.816, 5.288], [7.881, 3.848, 8.484], [4.501, 0.957, 10.126], [8.354, 2.126, 11.033], [1.689, 9.894, 7.299], [1.978, 3.761, 7.565], [9.921, 7.416, 12.262], [4.658, 5.3, 10.87], [3.549, 8.567, 6.019], [7.71, 10.076, 7.955], [3.386, 8.613, 11.847], [0.654, 7.519, 11.213], [2.926, 2.761, 8.434], [8.186, 3.61, 5.269], [1.425, 3.113, 6.18], [6.15, 9.48, 10.137], [7.21, 8.383, 10.68], [7.429, 8.447, 12.266], [6.223, 5.436, 10.451], [6.842, 1.969, 11.568], [4.436, 2.509, 12.242], [5.839, 1.949, 12.834], [9.304, 6.249, 5.526], [7.235, 2.443, 5.944], [7.643, 9.903, 6.345], [7.726, 0.898, 5.653], [9.362, 2.423, 12.321], [2.559, 5.111, 12.668], [0.268, 4.088, 5.609], [0.856, 7.983, 5.71], [8.383, 4.898, 22.678], [10.191, 8.087, 19.082], [1.838, 3.145, 22.302], [7.6, 7.178, 17.532], [8.38, 1.398, 22.674], [0.367, 10.146, 20.917], [9.753, 8.395, 21.203], [5.388, 1.35, 19.086], [6.202, 8.39, 14.665], [0.365, 3.147, 20.915], [1.886, 8.925, 16.043], [5.303, 10.162, 16.704], [9.171, 4.603, 16.432], [3.09, 10.153, 20.719], [0.524, 7.045, 16.819], [1.839, 10.146, 22.304], [1.839, 6.644, 22.298], [7.09, 6.646, 22.306], [5.703, 0.714, 13.813], [1.357, 3.21, 18.933], [4.505, 8.398, 21.201], [1.46, 7.041, 18.851], [3.133, 8.398, 22.67], [6.166, 10.139, 18.394], [9.284, 8.328, 17.337], [0.094, 9.839, 16.86], [7.086, 3.145, 22.303], [2.417, 4.735, 15.382], [8.516, 3.87, 18.199], [0.679, 5.032, 16.424], [0.69, 1.397, 22.73], [2.123, 2.661, 13.952], [3.133, 4.895, 22.669], [9.753, 1.396, 21.203], [9.63, 1.055, 17.212], [5.942, 8.4, 22.731], [5.615, 3.145, 20.913], [5.366, 8.398, 19.059], [10.335, 1.706, 18.992], [4.991, 3.056, 16.467], [5.081, 3.208, 18.338], [3.092, 6.648, 20.715], [1.815, 5.144, 18.164], [5.618, 6.648, 20.916], [4.5, 1.395, 21.203], [0.692, 4.899, 22.728], [3.408, 8.198, 15.172], [8.341, 10.146, 20.72], [7.088, 10.146, 22.303], [9.751, 4.896, 21.203], [8.383, 8.396, 22.676], [6.859, 6.873, 15.585], [0.692, 8.393, 22.729], [5.816, 6.476, 18.517], [4.745, 9.675, 14.817], [0.291, 4.544, 14.185], [8.808, 7.854, 15.264], [3.079, 2.549, 18.229], [0.675, 9.242, 14.259], [8.34, 6.646, 20.72], [0.368, 6.645, 20.909], [5.941, 4.896, 22.728], [8.164, 10.016, 17.733], [10.085, 4.68, 19.122], [4.504, 4.896, 21.199], [5.939, 1.395, 22.729], [3.086, 3.142, 20.716], [3.132, 1.398, 22.679], [9.765, 1.521, 15.125], [8.337, 3.15, 20.719], [2.737, 0.263, 15.468], [5.619, 10.147, 20.91], [7.988, 2.149, 17.471], [9.152, 8.883, 13.509], [1.774, 0.544, 13.375], [7.013, 4.858, 11.77], [3.034, 2.418, 16.047], [1.895, 8.026, 12.076], [4.448, 5.024, 19.124], [7.486, 5.461, 14.297], [4.984, 5.234, 13.518], [9.07, 3.224, 14.275], [6.782, 4.602, 18.528]]}, "structure_after_r2SCAN": {"cell_angstrom": [10.5, 10.5, 28.0], "elements": "O O O Si O O Si Si O O O O O O Si O O Si Si O O O Si O O Si Si Si Si O O O Si Si O O O O O O O O O Si O Si O O O O O O Si Si Si O Si O Si O Si O O Si O Si Si O O O O O O O Hf O O O Hf O O O Hf O O O O Hf Hf Hf O Hf Hf Hf O Hf Hf O Hf O Hf Hf O O O Hf Hf O O O O O Hf O O O Hf O O O Hf Hf O Hf O Hf Hf O O O O O O O O O Hf O O O O O O O O Po Y O Y O O O O Po O", "tags": "00101011101100111000011000001111010101111000110011001100011111110000110021212221121112122211212111211121221221111212221222212111111222112222121211111111111", "positions_angstrom": [[1.993, 1.491, 8.864], [4.124, 2.274, 7.467], [0.713, 8.488, 9.884], [9.264, 4.665, 5.942], [8.632, 8.803, 9.942], [5.684, 2.677, 5.435], [4.763, 10.055, 9.542], [6.49, 4.911, 13.228], [8.633, 0.73, 10.498], [8.797, 4.752, 7.497], [5.468, 6.767, 16.584], [0.88, 6.168, 10.211], [2.145, 7.383, 7.927], [10.11, 0.345, 8.619], [4.069, 5.945, 12.188], [0.997, 3.404, 16.824], [3.431, 3.32, 9.846], [0.971, 0.713, 7.856], [4.201, 2.12, 5.861], [4.209, 0.537, 5.499], [8.827, 8.846, 5.952], [2.248, 1.502, 11.425], [8.756, 10.237, 9.206], [0.707, 1.694, 6.573], [6.186, 9.282, 5.932], [2.077, 8.446, 6.694], [9.853, 7.606, 6.262], [4.667, 9.713, 6.32], [3.627, 2.09, 10.917], [3.63, 10.013, 12.847], [6.697, 7.039, 10.016], [6.604, 4.645, 9.076], [0.854, 7.152, 8.891], [1.952, 4.551, 13.74], [7.365, 2.613, 7.566], [8.71, 3.276, 9.764], [4.688, 10.034, 7.908], [2.563, 8.845, 17.862], [6.633, 3.339, 13.657], [4.37, 7.527, 12.255], [3.628, 9.128, 10.261], [10.065, 7.369, 7.888], [2.804, 2.816, 5.288], [7.881, 3.848, 8.484], [4.572, 1.052, 10.092], [8.447, 2.249, 11.0], [1.689, 9.894, 7.299], [1.978, 3.761, 7.565], [10.037, 7.452, 12.279], [4.658, 5.484, 10.75], [3.549, 8.567, 6.019], [7.71, 10.076, 7.955], [3.43, 8.778, 11.836], [0.752, 7.54, 11.206], [2.926, 2.761, 8.434], [8.186, 3.61, 5.269], [1.425, 3.113, 6.18], [6.164, 9.554, 10.181], [7.221, 8.421, 10.666], [7.484, 8.356, 12.248], [6.233, 5.55, 10.354], [6.896, 2.205, 11.422], [4.502, 2.648, 12.194], [5.949, 2.14, 12.718], [9.304, 6.249, 5.526], [7.235, 2.443, 5.944], [7.643, 9.903, 6.345], [7.726, 0.898, 5.653], [9.391, 2.586, 12.311], [2.566, 5.367, 12.481], [0.268, 4.088, 5.609], [0.856, 7.983, 5.71], [8.652, 5.449, 22.504], [10.345, 8.575, 18.905], [2.108, 3.696, 22.128], [7.793, 7.579, 17.386], [8.65, 1.95, 22.499], [0.636, 10.697, 20.742], [10.023, 8.946, 21.029], [5.583, 1.901, 18.909], [6.329, 8.72, 14.628], [0.634, 3.698, 20.74], [1.984, 9.283, 15.939], [5.409, 10.683, 16.541], [9.326, 4.924, 16.325], [3.359, 10.704, 20.544], [0.665, 7.466, 16.669], [2.108, 10.697, 22.13], [2.109, 7.196, 22.123], [7.359, 7.196, 22.131], [5.889, 0.864, 13.636], [1.597, 3.717, 18.757], [4.775, 8.949, 21.026], [1.588, 7.463, 18.688], [3.403, 8.949, 22.496], [6.319, 10.68, 18.199], [9.431, 8.759, 17.171], [0.235, 10.283, 16.722], [7.355, 3.696, 22.128], [2.498, 5.101, 15.177], [8.718, 4.249, 18.184], [0.804, 5.428, 16.265], [0.96, 1.948, 22.556], [2.162, 2.969, 13.838], [3.403, 5.446, 22.494], [10.022, 1.947, 21.028], [9.743, 1.474, 17.095], [6.211, 8.951, 22.556], [5.884, 3.696, 20.738], [5.575, 8.931, 18.875], [10.446, 2.277, 18.839], [5.145, 3.534, 16.243], [5.288, 3.734, 18.105], [3.361, 7.198, 20.54], [2.033, 5.589, 17.963], [5.887, 7.199, 20.741], [4.77, 1.946, 21.028], [0.962, 5.45, 22.554], [3.513, 8.511, 15.13], [8.61, 10.697, 20.545], [7.358, 10.697, 22.128], [10.02, 5.447, 21.029], [8.653, 8.947, 22.502], [7.02, 7.185, 15.469], [0.962, 8.944, 22.554], [6.036, 6.986, 18.394], [4.841, 9.967, 14.722], [0.332, 4.857, 14.028], [8.949, 8.149, 15.082], [3.3, 3.035, 18.058], [0.706, 9.555, 14.133], [8.609, 7.197, 20.546], [0.637, 7.196, 20.734], [6.21, 5.447, 22.553], [8.296, 10.441, 17.533], [10.318, 5.247, 18.934], [4.774, 5.447, 21.024], [6.209, 1.946, 22.554], [3.356, 3.693, 20.541], [3.401, 1.949, 22.504], [9.865, 1.93, 15.064], [8.606, 3.701, 20.544], [2.85, 0.608, 15.34], [5.889, 10.698, 20.735], [8.1, 2.581, 17.369], [9.258, 9.042, 13.296], [1.801, 0.838, 13.317], [7.02, 5.057, 11.704], [3.195, 2.792, 15.888], [1.97, 8.114, 12.064], [4.679, 5.536, 18.961], [7.481, 5.673, 14.221], [4.963, 5.343, 13.402], [9.132, 3.563, 14.191], [7.01, 5.074, 18.355]]}, "run_times": ["melt and quench of 2 cells with the learned potential PET-MAD, 64 runs (155 atoms): 2,011 to 4,575 s each on 4 vCPUs (AMD EPYC, Intel Xeon).", "r²SCAN relaxation, 128 runs (155 atoms): 317 to 1,698 s each on 16 vCPUs (AMD EPYC, Intel Xeon).", "HSE06 single point, 4 runs (155 atoms): 602 to 861 s each on 16 vCPUs (AMD EPYC)."]}